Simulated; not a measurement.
{"formula": "Sc(SeH)Se", "space_group": "Pmn2_1", "property": "one free layer's structure and bands, and the energy to peel it off the crystal", "method": {"name": "r²SCAN+rVV10, with HSE06 for the gap that is marked so", "program": "dft", "known_error": "In our tests its exfoliation energies lay within the wide scatter of measurements for three crystals and 35% under the one measurement for a fourth, the gaps of 11 monolayers were on average a fifth narrower than tunnelling spectra give on a substrate (which itself narrows them), and the ionisation energies of three dichalcogenides were within 0.15 eV of the usual values on a substrate, so that with the narrow gaps their affinities came out 0.4 to 0.6 eV too large, while wide-gap BN's ionisation energy was 1.5 eV too small. Those tests were all without HSE06."}, "notes": ["X lies along the layer's a, and Y along its b.", "The layer's values leave out spin–orbit coupling.", "The shortest contact between the crystal's layers is H–Se.", "The layer was relaxed with about 14 Å of vacuum between its images, keeping its symmetry, and wasn't tested for distortions or unstable vibrations. Its cell is converged to about 0.3% by its stress, with any steps made between relaxations in fixed cells.", "The space group and the ground state are the bulk crystal's, as are the sizes of the errors in the later notes, though their warnings about the method hold for the layer too."], "caution": "Some of these results are doubtful; see the notes after them.", "structure": {"free_layer": {"layer_group_in_its_standard_setting": "pm2_1n", "cell": {"a": 3.883, "b": 5.317, "gamma": 90.0}, "columns": ["element", "x", "y", "height_Å"], "atoms": [["Sc", 0.0, 0.9999, -1.022], ["Sc", 0.5, 0.4999, 1.022], ["H", 0.5, 0.2384, -3.257], ["H", 0.0, 0.7384, 3.257], ["Se", 0.5, 0.9695, -2.921], ["Se", 0.0, 0.499, -0.917], ["Se", 0.5, 0.999, 0.917], ["Se", 0.0, 0.4694, 2.921]], "relaxed_in": "r²SCAN+rVV10"}, "bulk_crystal": {"cell": {"a": 3.888, "b": 8.125, "c": 5.332}, "sites": [["Sc", "2a", 0, 0.1236, 0], ["H", "2a", 0, 0.5976, 0.2638], ["Se", "2a", 0, 0.1143, 0.5012], ["Se", "2a", 0, 0.6434, 0.5306]], "relaxed_in": "r²SCAN+rVV10", "starting_structure": "a calculated one from the Alexandria database"}}, "values": {"exfoliation_energy_meV_per_Å2": 17.3, "exfoliation_energy_meV_per_atom": 45, "layer_band_gap_eV": 1.19, "layer_gap_is_direct": false, "layer_least_direct_gap_eV": 1.65, "layer_valence_top_at": "Γ", "layer_conduction_bottom_at": "a point 0.8 of the way from Γ to X", "layer_band_gap_hse06_eV": 1.75, "layer_ionisation_energy_eV": 5.77, "layer_electron_affinity_eV": 4.58, "layer_magnetic_order": "none", "layer_thickness_between_outermost_nuclei_Å": 6.51, "layer_strain_when_freed_percent": {"least": -0.3, "greatest": -0.1}, "layer_spacing_in_the_crystal_Å": 8.13, "shortest_contact_between_layers_Å": 3.03}, "ground_state": {"method": "r²SCAN+rVV10", "program": "dft", "energy_above_hull_meV_per_atom": 17, "magnetic_order": "none"}, "notes_on_the_results": {"notes": ["Where the edges lie is less sure than the gap, since other valleys may come close.", "In HSE06, by the DFT code, at the same positions and without spin–orbit coupling, the layer's gap is 1.75 eV, indirect by 0.49 eV. The crystal's gap in HSE06 is 1.61 eV.", "The remaining notes are on the crystal's structure and ground state.", "At its size, the gap in r²SCAN+rVV10 is typically 20 to 40% too narrow, by our tests, and can be under half the real one."]}, "run_times": {"this_property": ["r²SCAN+rVV10 single point, 5 runs (8 atoms): from 13 s (30 k-points, cell with vacuum) to 15 s (120 k-points) on 4 vCPUs (Intel Xeon), summing to 71 s.", "r²SCAN+rVV10 relaxation in a fixed cell, 4 runs (8 atoms, 30 k-points, cell with vacuum): from 20 s to 32 s (both of those: 4 steps) on 4 vCPUs (Intel Xeon), summing to 99 s.", "r²SCAN+rVV10 single point with band energies (8 atoms, 30 k-points, bands at 61 k-points, cell with vacuum): 6 s on 16 vCPUs (AMD EPYC).", "r²SCAN+rVV10 single point with band energies (8 atoms, 30 k-points, bands at 16 k-points, cell with vacuum): 28 s on 4 vCPUs (Intel Xeon).", "HSE06 single point with band energies (8 atoms, 50 k-points, bands at 3 k-points): 48 s on 32 vCPUs (Intel Xeon).", "HSE06 single point with band energies (8 atoms, 108 k-points, bands at 2 k-points): 62 s on 16 vCPUs (Intel Xeon).", "Together these used 57 vCPU-minutes."]}}